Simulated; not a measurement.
{"series": "Light impurities in NiAl, between the sites", "what_changes": "the guest", "about": "These values are gathered from the members' own records, and the series may have further members that aren't given here. A pair of members is compared in the methods that have both. The methods disagree on it if two put it in opposite orders, each by more than any stated margin, and it's otherwise too close to tell if one is within that margin. Signs are counted likewise. A percentage is null where the mean size is within the margin. Agreement between methods doesn't show that they're right.", "quantities": [{"quantity": "the static solution energy from the guest's element, in eV", "methods_and_checks": ["Calculated in VASP, in an ideal crystal, at r²SCAN's structures, which began from learned potentials' searches. The other methods are single points. We found no sound measurement for this sort of guest and host, so these values are unchecked."], "members": [{"member": "H", "note": "The guest's element is taken as H₂ gas.", "r²SCAN": 0.75, "r²SCAN+rVV10": 0.72, "PBEsol": 0.53, "RPBE": 0.83}, {"member": "He", "note": "The guest's element is taken as He gas.", "r²SCAN": 5.0, "r²SCAN+rVV10": 5.01, "PBEsol": 4.66, "RPBE": 4.8}, {"member": "B", "note": "The guest's element is taken as α-rhombohedral B.", "r²SCAN": 2.94, "r²SCAN+rVV10": 2.97, "PBEsol": 2.79, "RPBE": 2.61}, {"member": "C", "note": "The guest's element is taken as diamond, which is not its standard state.", "r²SCAN": 3.12, "r²SCAN+rVV10": 3.15, "PBEsol": 3.01, "RPBE": 2.85}, {"member": "N", "note": "The guest's element is taken as N₂ gas.", "r²SCAN": 1.5, "r²SCAN+rVV10": 1.39, "PBEsol": 1.29, "RPBE": 1.85}, {"member": "O", "note": "The guest's element is taken as O₂ gas.", "r²SCAN": -0.55, "r²SCAN+rVV10": -0.63, "PBEsol": -0.63, "RPBE": -0.25}, {"member": "F", "note": "The guest's element is taken as F₂ gas.", "r²SCAN": 0.12, "r²SCAN+rVV10": 0.07, "PBEsol": 0.24, "RPBE": 0.4}, {"member": "P", "note": "The guest's element is taken as P₂ gas, which is not its standard state.", "r²SCAN": 3.34, "r²SCAN+rVV10": 3.21, "PBEsol": 2.7, "RPBE": 3.04}, {"member": "S", "note": "The guest's element is taken as S₂ gas, which is not its standard state.", "r²SCAN": 3.64, "r²SCAN+rVV10": 3.5, "PBEsol": 2.96, "RPBE": 3.36}, {"member": "Cl", "note": "The guest's element is taken as Cl₂ gas. Its own record lists a doubt.", "r²SCAN": 5.75, "r²SCAN+rVV10": 5.63, "PBEsol": 5.16, "RPBE": 5.47}, {"member": "Ar", "note": "The guest's element is taken as Ar gas. Its own record lists a doubt.", "r²SCAN": 11.81, "r²SCAN+rVV10": 11.7, "PBEsol": 10.91, "RPBE": 11.29}, {"member": "Br", "note": "The guest's element is taken as Br₂ gas, which is not its standard state. Its own record lists a doubt.", "r²SCAN": 7.83, "r²SCAN+rVV10": 7.7, "PBEsol": 6.99, "RPBE": 7.27}, {"member": "I", "note": "The guest's element is taken as I₂ gas, which is not its standard state. In its lowest form the guest has taken a host atom's site, and pushed that atom out. In the lowest interstitial at least one of the host's atoms has left its own site, which may take a high barrier. The values assume that such an atom stays near, though it may go off altogether and leave the guest with a vacancy. Its own record lists a doubt.", "r²SCAN": 10.01, "r²SCAN+rVV10": 9.82, "PBEsol": 8.84, "RPBE": 9.12}], "agreement": {"margin": 0.03, "all methods": {"on_each_member's_sign": {"agree": 13, "disagree": 0}, "on_each_pair's_order": {"agree": 75, "disagree": 3}}, "r²SCAN+rVV10 against r²SCAN": {"on_each_member's_sign": {"agree": 13, "disagree": 0}, "on_each_pair's_order": {"agree": 78, "disagree": 0}, "mean_difference": -0.0785, "mean_absolute_difference_as_percent_of_the_mean_size": 2.1, "mean_absolute_difference_in_changes_between_members_as_percent_of_their_mean_size": 1.9}, "PBEsol against r²SCAN": {"on_each_member's_sign": {"agree": 13, "disagree": 0}, "on_each_pair's_order": {"agree": 75, "disagree": 3}, "mean_difference": -0.447, "mean_absolute_difference_as_percent_of_the_mean_size": 10.7, "mean_absolute_difference_in_changes_between_members_as_percent_of_their_mean_size": 10.4}, "RPBE against r²SCAN": {"on_each_member's_sign": {"agree": 13, "disagree": 0}, "on_each_pair's_order": {"agree": 78, "disagree": 0}, "mean_difference": -0.202, "mean_absolute_difference_as_percent_of_the_mean_size": 8.2, "mean_absolute_difference_in_changes_between_members_as_percent_of_their_mean_size": 9.7}}}, {"quantity": "the static migration barrier in the easiest direction, in eV", "methods_and_checks": [{"for": ["H"], "about": "Calculated in VASP, in an ideal crystal, at r²SCAN's structures, which began from learned potentials' searches. The other methods are single points. A check against measurements of hydrogen in compounds had too few cases for a verdict."}, {"for": ["He", "F", "P", "S", "Cl", "Ar", "Br", "I"], "about": "Calculated in VASP, in an ideal crystal, at r²SCAN's structures, which began from learned potentials' searches. The other methods are single points. We found no sound measurement for this sort of guest and host, so these values are unchecked."}, {"for": ["B", "C", "N", "O"], "about": "Calculated in VASP, in an ideal crystal, at r²SCAN's structures, which began from learned potentials' searches. The other methods are single points. A check against measurements of B, C, N or O in compounds had too few cases for a verdict."}], "members": [{"member": "H", "r²SCAN": 0.55, "r²SCAN+rVV10": 0.55, "PBEsol": 0.56, "RPBE": 0.49}, {"member": "He", "note": "With vacancies in equilibrium, r²SCAN has at most about 10^-14 of the guests as interstitials at 400 °C. Its own record lists a doubt.", "r²SCAN": 0.05, "r²SCAN+rVV10": 0.05, "PBEsol": 0.05, "RPBE": 0.05}, {"member": "B", "note": "With vacancies in equilibrium, r²SCAN has at most about 10^-5 of the guests as interstitials at 400 °C. Its own record lists a doubt.", "r²SCAN": 0.25, "r²SCAN+rVV10": 0.25, "PBEsol": 0.16, "RPBE": 0.19}, {"member": "C", "r²SCAN": 0.41, "r²SCAN+rVV10": 0.4, "PBEsol": 0.38, "RPBE": 0.38}, {"member": "N", "r²SCAN": 0.49, "r²SCAN+rVV10": 0.5, "PBEsol": 0.45, "RPBE": 0.34}, {"member": "O", "note": "With vacancies in equilibrium, r²SCAN has at most about 10^-3 of the guests as interstitials at 400 °C. Its own record lists a doubt.", "r²SCAN": 0.06, "r²SCAN+rVV10": 0.05, "PBEsol": 0.12, "RPBE": 0.12}, {"member": "F", "note": "With vacancies in equilibrium, r²SCAN has at most about 10^-7 of the guests as interstitials at 400 °C.", "r²SCAN": 0.35, "r²SCAN+rVV10": 0.34, "PBEsol": 0.23, "RPBE": 0.29}, {"member": "P", "note": "With vacancies in equilibrium, r²SCAN has at most about 10^-23 of the guests as interstitials at 400 °C.", "r²SCAN": 0.17, "r²SCAN+rVV10": 0.17, "PBEsol": 0.21, "RPBE": 0.22}, {"member": "S", "note": "With vacancies in equilibrium, r²SCAN has at most about 10^-12 of the guests as interstitials at 400 °C. Its own record lists a doubt.", "r²SCAN": 0.41, "r²SCAN+rVV10": 0.42, "PBEsol": 0.43, "RPBE": 0.37}, {"member": "Cl", "note": "With vacancies in equilibrium, r²SCAN has at most about 10^-15 of the guests as interstitials at 400 °C. Its own record lists a doubt.", "r²SCAN": 0.28, "r²SCAN+rVV10": 0.28, "PBEsol": 0.26, "RPBE": 0.26}, {"member": "Ar", "note": "With vacancies in equilibrium, r²SCAN has at most about 10^-24 of the guests as interstitials at 400 °C. Its own record lists a doubt.", "r²SCAN": 0.18, "r²SCAN+rVV10": 0.18, "PBEsol": 0.16, "RPBE": 0.14}, {"member": "Br", "note": "With vacancies in equilibrium, r²SCAN has at most about 10^-24 of the guests as interstitials at 400 °C. Its own record lists a doubt.", "r²SCAN": 0.37, "r²SCAN+rVV10": 0.38, "PBEsol": 0.38, "RPBE": 0.34}, {"member": "I", "note": "In its lowest form the guest has taken a host atom's site, and pushed that atom out. In the lowest interstitial at least one of the host's atoms has left its own site, which may take a high barrier. The values assume that such an atom stays near, though it may go off altogether and leave the guest with a vacancy. With vacancies in equilibrium, r²SCAN has at most about 10^-33 of the guests as interstitials at 400 °C. Its own record lists a doubt.", "r²SCAN": 0.62, "r²SCAN+rVV10": 0.64, "PBEsol": 0.6, "RPBE": 0.54}], "agreement": {"margin": 0.03, "all methods": {"on_each_member's_sign": {"agree": 13, "disagree": 0}, "on_each_pair's_order": {"agree": 63, "disagree": 2, "too_close_to_tell": 13}}, "r²SCAN+rVV10 against r²SCAN": {"on_each_member's_sign": {"agree": 13, "disagree": 0}, "on_each_pair's_order": {"agree": 72, "disagree": 0, "too_close_to_tell": 6}, "mean_difference": 0.00154, "mean_absolute_difference_as_percent_of_the_mean_size": 1.9, "mean_absolute_difference_in_changes_between_members_as_percent_of_their_mean_size": 4.7}, "PBEsol against r²SCAN": {"on_each_member's_sign": {"agree": 13, "disagree": 0}, "on_each_pair's_order": {"agree": 67, "disagree": 1}, "mean_difference": -0.0154, "mean_absolute_difference_as_percent_of_the_mean_size": 11.5, "mean_absolute_difference_in_changes_between_members_as_percent_of_their_mean_size": 26.3}, "RPBE against r²SCAN": {"on_each_member's_sign": {"agree": 13, "disagree": 0}, "on_each_pair's_order": {"agree": 66, "disagree": 1, "too_close_to_tell": 11}, "mean_difference": -0.0354, "mean_absolute_difference_as_percent_of_the_mean_size": 16.2, "mean_absolute_difference_in_changes_between_members_as_percent_of_their_mean_size": 28.4}}}, {"quantity": "log₁₀ of a lone interstitial's diffusivity in m²/s, in the fastest direction at 400 °C, by transition-state theory with the guest's own vibrations", "methods_and_checks": [{"for": ["H"], "about": "Calculated in VASP, in an ideal crystal, at r²SCAN's structures, which began from learned potentials' searches. The other methods are single points. A check against measurements of hydrogen in compounds had too few cases for a verdict."}, {"for": ["He", "F", "P", "S", "Cl", "Ar", "Br", "I"], "about": "Calculated in VASP, in an ideal crystal, at r²SCAN's structures, which began from learned potentials' searches. The other methods are single points. We found no sound measurement for this sort of guest and host, so these values are unchecked."}, {"for": ["B", "C", "N", "O"], "about": "Calculated in VASP, in an ideal crystal, at r²SCAN's structures, which began from learned potentials' searches. The other methods are single points. A check against measurements of B, C, N or O in compounds had too few cases for a verdict."}], "members": [{"member": "H", "r²SCAN": -10.5, "r²SCAN+rVV10": -10.5, "PBEsol": -10.6}, {"member": "He", "note": "With vacancies in equilibrium, r²SCAN has at most about 10^-14 of the guests as interstitials at 400 °C. Its own record lists a doubt.", "r²SCAN": -7.1, "r²SCAN+rVV10": -7.1, "PBEsol": -7.1, "RPBE": -7.1}, {"member": "B", "note": "With vacancies in equilibrium, r²SCAN has at most about 10^-5 of the guests as interstitials at 400 °C. Its own record lists a doubt.", "r²SCAN": -8.9, "r²SCAN+rVV10": -8.9, "PBEsol": -8.3, "RPBE": -8.5}, {"member": "C", "r²SCAN": -9.6, "r²SCAN+rVV10": -9.6, "PBEsol": -9.5, "RPBE": -9.5}, {"member": "N", "r²SCAN": -10.3, "r²SCAN+rVV10": -10.4, "RPBE": -9.3}, {"member": "O", "note": "With vacancies in equilibrium, r²SCAN has at most about 10^-3 of the guests as interstitials at 400 °C. Its own record lists a doubt.", "r²SCAN": -8.4, "r²SCAN+rVV10": -8.3, "PBEsol": -8.5, "RPBE": -8.5}, {"member": "F", "note": "With vacancies in equilibrium, r²SCAN has at most about 10^-7 of the guests as interstitials at 400 °C.", "r²SCAN": -9.7, "r²SCAN+rVV10": -9.7, "PBEsol": -8.8, "RPBE": -9.3}, {"member": "P", "note": "With vacancies in equilibrium, r²SCAN has at most about 10^-23 of the guests as interstitials at 400 °C.", "r²SCAN": -8.6, "r²SCAN+rVV10": -8.5, "PBEsol": -8.7, "RPBE": -8.8}, {"member": "S", "note": "With vacancies in equilibrium, r²SCAN has at most about 10^-12 of the guests as interstitials at 400 °C. Its own record lists a doubt.", "r²SCAN": -10.3, "r²SCAN+rVV10": -10.4, "PBEsol": -10.5}, {"member": "Cl", "note": "With vacancies in equilibrium, r²SCAN has at most about 10^-15 of the guests as interstitials at 400 °C. Its own record lists a doubt.", "r²SCAN": -9.0, "r²SCAN+rVV10": -9.0, "PBEsol": -8.9, "RPBE": -8.9}, {"member": "Ar", "note": "With vacancies in equilibrium, r²SCAN has at most about 10^-24 of the guests as interstitials at 400 °C. Its own record lists a doubt.", "r²SCAN": -8.4, "r²SCAN+rVV10": -8.4, "PBEsol": -8.3, "RPBE": -8.1}, {"member": "Br", "note": "With vacancies in equilibrium, r²SCAN has at most about 10^-24 of the guests as interstitials at 400 °C. Its own record lists a doubt.", "r²SCAN": -9.9, "RPBE": -9.7}, {"member": "I", "note": "In its lowest form the guest has taken a host atom's site, and pushed that atom out. In the lowest interstitial at least one of the host's atoms has left its own site, which may take a high barrier. The values assume that such an atom stays near, though it may go off altogether and leave the guest with a vacancy. With vacancies in equilibrium, r²SCAN has at most about 10^-33 of the guests as interstitials at 400 °C. Its own record lists a doubt.", "r²SCAN": -12.6, "r²SCAN+rVV10": -12.7, "PBEsol": -12.3, "RPBE": -11.8}]}]}